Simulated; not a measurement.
{"series": "Ions by the loss of X from SiHFX2, in the gas", "what_changes": "the ligand X", "about": "These values are gathered from the members' own records, and the series may have further members that aren't given here. A pair of members is compared in the methods that have both. The methods disagree on it if two put it in opposite orders, each by more than any stated margin, and it's otherwise too close to tell if one is within that margin. Signs are counted likewise. A percentage is null where the mean size is within the margin. Agreement between methods doesn't show that they're right.", "quantities": [{"quantity": "the threshold at 0 K of dissociative attachment, with the electron on what is lost, in eV", "methods_and_checks": ["A threshold is the least energy that an electron has to bring for the parts at rest, with no barrier or resonance calculated, and a negative one means that the step gives out energy. Single points in PySCF, in a triple-zeta basis with diffuse functions (quadruple zeta for CCSD(T)), on ωB97X-D3(BJ) structures, with a shared spin–orbit shift and, unless the value is vertical, zero-point energy. A member may never have been made. Each ion has the lowest form that any start reached. Other isomers weren't searched for, and may lie lower. Thresholds of attachment aren't checked against measurements."], "members": [{"member": "e⁻ + SiHFCl2 → SiHFCl + Cl⁻ (X = Cl)", "ωB97M-V": 1.35, "PBE0-D3(BJ)": 1.24, "r²SCAN-D4": 1.19, "B2GP-PLYP-D3(BJ)": 1.29, "CCSD(T)": 1.36}, {"member": "e⁻ + SiHFBr2 → SiHFBr + Br⁻ (X = Br)", "ωB97M-V": 0.81, "PBE0-D3(BJ)": 0.72, "r²SCAN-D4": 0.66, "B2GP-PLYP-D3(BJ)": 0.77, "CCSD(T)": 0.79}, {"member": "e⁻ + SiHFI2 → SiHFI + I⁻ (X = I)", "ωB97M-V": 0.21, "PBE0-D3(BJ)": 0.16, "r²SCAN-D4": 0.06, "B2GP-PLYP-D3(BJ)": 0.22, "CCSD(T)": 0.18}], "agreement": {"margin": 0.05, "all methods": {"on_each_member's_sign": {"agree": 3, "disagree": 0}, "on_each_pair's_order": {"agree": 3, "disagree": 0}}, "PBE0-D3(BJ) against ωB97M-V": {"on_each_member's_sign": {"agree": 3, "disagree": 0}, "on_each_pair's_order": {"agree": 3, "disagree": 0}, "mean_difference": -0.0833, "mean_absolute_difference_as_percent_of_the_mean_size": 10.5, "mean_absolute_difference_in_changes_between_members_as_percent_of_their_mean_size": 5.3}, "r²SCAN-D4 against ωB97M-V": {"on_each_member's_sign": {"agree": 3, "disagree": 0}, "on_each_pair's_order": {"agree": 3, "disagree": 0}, "mean_difference": -0.153, "mean_absolute_difference_as_percent_of_the_mean_size": 19.4, "mean_absolute_difference_in_changes_between_members_as_percent_of_their_mean_size": 0.9}, "B2GP-PLYP-D3(BJ) against ωB97M-V": {"on_each_member's_sign": {"agree": 3, "disagree": 0}, "on_each_pair's_order": {"agree": 3, "disagree": 0}, "mean_difference": -0.03, "mean_absolute_difference_as_percent_of_the_mean_size": 4.6, "mean_absolute_difference_in_changes_between_members_as_percent_of_their_mean_size": 6.1}, "CCSD(T) against ωB97M-V": {"on_each_member's_sign": {"agree": 3, "disagree": 0}, "on_each_pair's_order": {"agree": 3, "disagree": 0}, "mean_difference": -0.0133, "mean_absolute_difference_as_percent_of_the_mean_size": 2.5, "mean_absolute_difference_in_changes_between_members_as_percent_of_their_mean_size": 3.5}}}, {"quantity": "the threshold at 0 K of dissociative ionisation, in eV", "methods_and_checks": ["A threshold is the least energy that an electron has to bring for the parts at rest, with no barrier or resonance calculated, and a negative one means that the step gives out energy. Single points in PySCF, in a triple-zeta basis with diffuse functions (quadruple zeta for CCSD(T)), on ωB97X-D3(BJ) structures, with a shared spin–orbit shift and, unless the value is vertical, zero-point energy. A member may never have been made. Each ion has the lowest form that any start reached. Other isomers weren't searched for, and may lie lower. The check that follows covers only the members that are marked as within it. On 16 measured thresholds of dissociative ionisation (of halomethanes, three hydrides and three carbonyls), ωB97M-V is off by a mean of 0.25 eV (2.1%), which passes the limit of 3% that was set beforehand, as do its trends."], "members": [{"member": "e⁻ + SiHFCl2 → SiHFCl⁺ + Cl + 2 e⁻ (X = Cl)", "ωB97M-V": 12.85, "PBE0-D3(BJ)": 12.9, "r²SCAN-D4": 12.94, "B2GP-PLYP-D3(BJ)": 12.8, "CCSD(T)": 12.89}, {"member": "e⁻ + SiHFBr2 → SiHFBr⁺ + Br + 2 e⁻ (X = Br)", "ωB97M-V": 11.86, "PBE0-D3(BJ)": 12.0, "r²SCAN-D4": 12.04, "B2GP-PLYP-D3(BJ)": 11.88, "CCSD(T)": 11.94}, {"member": "e⁻ + SiHFI2 → SiHFI⁺ + I + 2 e⁻ (X = I)", "ωB97M-V": 10.79, "PBE0-D3(BJ)": 10.96, "r²SCAN-D4": 10.93, "B2GP-PLYP-D3(BJ)": 10.82, "CCSD(T)": 10.81}], "agreement": {"margin": 0.05, "all methods": {"on_each_member's_sign": {"agree": 3, "disagree": 0}, "on_each_pair's_order": {"agree": 3, "disagree": 0}}, "PBE0-D3(BJ) against ωB97M-V": {"on_each_member's_sign": {"agree": 3, "disagree": 0}, "on_each_pair's_order": {"agree": 3, "disagree": 0}, "mean_difference": 0.12, "mean_absolute_difference_as_percent_of_the_mean_size": 1.0, "mean_absolute_difference_in_changes_between_members_as_percent_of_their_mean_size": 5.8}, "r²SCAN-D4 against ωB97M-V": {"on_each_member's_sign": {"agree": 3, "disagree": 0}, "on_each_pair's_order": {"agree": 3, "disagree": 0}, "mean_difference": 0.137, "mean_absolute_difference_as_percent_of_the_mean_size": 1.2, "mean_absolute_difference_in_changes_between_members_as_percent_of_their_mean_size": 4.4}, "B2GP-PLYP-D3(BJ) against ωB97M-V": {"on_each_member's_sign": {"agree": 3, "disagree": 0}, "on_each_pair's_order": {"agree": 3, "disagree": 0}, "mean_difference": 0.0, "mean_absolute_difference_as_percent_of_the_mean_size": 0.3, "mean_absolute_difference_in_changes_between_members_as_percent_of_their_mean_size": 3.9}, "CCSD(T) against ωB97M-V": {"on_each_member's_sign": {"agree": 3, "disagree": 0}, "on_each_pair's_order": {"agree": 3, "disagree": 0}, "mean_difference": 0.0467, "mean_absolute_difference_as_percent_of_the_mean_size": 0.4, "mean_absolute_difference_in_changes_between_members_as_percent_of_their_mean_size": 2.9}}}, {"quantity": "the threshold at 0 K of dissociative attachment, with the electron on what remains, in eV", "methods_and_checks": ["A threshold is the least energy that an electron has to bring for the parts at rest, with no barrier or resonance calculated, and a negative one means that the step gives out energy. Single points in PySCF, in a triple-zeta basis with diffuse functions (quadruple zeta for CCSD(T)), on ωB97X-D3(BJ) structures, with a shared spin–orbit shift and, unless the value is vertical, zero-point energy. A member may never have been made. Each ion has the lowest form that any start reached. Other isomers weren't searched for, and may lie lower. Thresholds of attachment aren't checked against measurements."], "members": [{"member": "e⁻ + SiHFCl2 → SiHFCl⁻ + Cl (X = Cl)", "ωB97M-V": 2.78, "PBE0-D3(BJ)": 2.81, "r²SCAN-D4": 2.91, "B2GP-PLYP-D3(BJ)": 2.83, "CCSD(T)": 2.82}, {"member": "e⁻ + SiHFBr2 → SiHFBr⁻ + Br (X = Br)", "ωB97M-V": 1.74, "PBE0-D3(BJ)": 1.89, "r²SCAN-D4": 1.98, "B2GP-PLYP-D3(BJ)": 1.89, "CCSD(T)": 1.83}, {"member": "e⁻ + SiHFI2 → SiHFI⁻ + I (X = I)", "ωB97M-V": 0.66, "PBE0-D3(BJ)": 0.87, "r²SCAN-D4": 0.89, "B2GP-PLYP-D3(BJ)": 0.86, "CCSD(T)": 0.74}], "agreement": {"margin": 0.05, "all methods": {"on_each_member's_sign": {"agree": 3, "disagree": 0}, "on_each_pair's_order": {"agree": 3, "disagree": 0}}, "PBE0-D3(BJ) against ωB97M-V": {"on_each_member's_sign": {"agree": 3, "disagree": 0}, "on_each_pair's_order": {"agree": 3, "disagree": 0}, "mean_difference": 0.13, "mean_absolute_difference_as_percent_of_the_mean_size": 7.5, "mean_absolute_difference_in_changes_between_members_as_percent_of_their_mean_size": 8.5}, "r²SCAN-D4 against ωB97M-V": {"on_each_member's_sign": {"agree": 3, "disagree": 0}, "on_each_pair's_order": {"agree": 3, "disagree": 0}, "mean_difference": 0.2, "mean_absolute_difference_as_percent_of_the_mean_size": 11.6, "mean_absolute_difference_in_changes_between_members_as_percent_of_their_mean_size": 5.2}, "B2GP-PLYP-D3(BJ) against ωB97M-V": {"on_each_member's_sign": {"agree": 3, "disagree": 0}, "on_each_pair's_order": {"agree": 3, "disagree": 0}, "mean_difference": 0.133, "mean_absolute_difference_as_percent_of_the_mean_size": 7.7, "mean_absolute_difference_in_changes_between_members_as_percent_of_their_mean_size": 7.1}, "CCSD(T) against ωB97M-V": {"on_each_member's_sign": {"agree": 3, "disagree": 0}, "on_each_pair's_order": {"agree": 3, "disagree": 0}, "mean_difference": 0.07, "mean_absolute_difference_as_percent_of_the_mean_size": 4.1, "mean_absolute_difference_in_changes_between_members_as_percent_of_their_mean_size": 2.4}}}]}